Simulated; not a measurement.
{"formula": "CuV3O8", "space_group": "Cm", "property": "magnetic ground state among collinear orders", "method": {"name": "r²SCAN", "program": "dft", "known_error": "On oxides and halides that come out as metals without a U in our tests, it told rightly whether a magnet has a net moment or is an antiferromagnet in 25 of 44, and gave moments to 32 of 38 that have no magnetic order. Its competing phases and elements may have used one too. Put on one zero, their energies agreed within 0.13 meV per atom in nine of ten, but about one magnetic run in fifty ended in another state."}, "notes": ["The moments are spins alone, and a site's is that within a sphere whose radius is about 0.4 of its atom's shortest bond.", "A label such as V1 counts that element's sites, in the structure's order.", "The polarisation is averaged over about 0.1 eV, and is negative since it favours the spin of the negative moments.", "r²SCAN binds monovalent Cu in oxides too weakly against divalent Cu and the metal, by about 0.1 eV for each Cu atom in our test against measurement. So it makes Cu₂O unstable against CuO and Cu, though the real one is stable.", "Without a U, r²SCAN can turn an insulating oxide or halide with moments into a metal.", "r²SCAN can give a metal moments that are too large, or that the real one lacks, and can choose the wrong order."], "caution": "Some of these results are doubtful; see the notes after them.", "values": {"magnetic_order": "ferrimagnetic", "kind_of_order_is_decided_in_this_method": false, "net_moment_μB_per_formula_unit": 0.0, "site_moments_μB": {"Cu": 0.32, "V1": -0.27, "V3": -0.09, "O1": 0.05, "O2": 0.03, "O5": 0.03, "O6": 0.03, "O7": 0.03}, "spin_polarisation_at_fermi_level_percent": -100, "whole_band_gap_of_the_insulating_spin_eV": 1.15, "list_of_orders": [{"order": "the ground state's order (spins opposed in none of the Cu–Cu pairs at 3.42 Å, all of the Cu–V1 pairs at 3.60 Å and all at 5.54 Å)", "energy_meV_per_magnetic_atom": -1.1}, {"order": "spins opposed in none of the Cu–Cu pairs at 3.42 Å, none of the Cu–V1 pairs at 3.60 Å and all at 5.54 Å", "energy_meV_per_magnetic_atom": -0.2}, {"order": "parallel spins", "energy_meV_per_magnetic_atom": 0}]}, "structure": {"cell": {"a": 12.062, "b": 3.422, "c": 7.543, "beta": 108.13}, "sites": [["Cu", "2a", 0, 0, 0], ["V", "2a", 0.0827, 0, 0.5011], ["V", "2a", 0.2924, 0, 0.0593], ["V", "2a", 0.3893, 0, 0.6026], ["O", "2a", 0.0568, 0, 0.2787], ["O", "2a", 0.1499, 0, 0.9669], ["O", "2a", 0.2465, 0, 0.5872], ["O", "2a", 0.3238, 0, 0.2843], ["O", "2a", 0.4512, 0, 0.8341], ["O", "2a", 0.575, 0, 0.5771], ["O", "2a", 0.8383, 0, 1.0063], ["O", "2a", 0.9255, 0, 0.5484]], "relaxed_in": "r²SCAN", "starting_structure": "a calculated one from the Materials Project"}, "ground_state": {"method": "r²SCAN", "program": "dft", "energy_above_hull_meV_per_atom": 53}, "notes_on_the_results": {"notes": ["By their coarse meshes of k-points, the list's energies can be several meV off.", "The crystal's relaxation moved far from the starting structure.", "Another structure of this formula, one from OQMD in space group C2/m, lies 13 meV per atom below the crystal.", "The magnetic order is undecided, since the lowest states are too close to rank with confidence. One of them has a net moment of 0.8 μB per formula unit, and the values are for another. Spins are parallel out to 3.42 Å, and opposed in all of the Cu–V1 pairs at 3.60 Å and in all at 4.18 Å. The pairs that O bridges at over 140° are V–O–V at 3.42 Å (141°), all parallel; and Cu–O–V at 3.60 Å (172°), all opposed.", "This is the lowest state found from 18 collinear starts. The list's distances and energies, per magnetic atom, are from rougher runs with fewer k-points, on the structure relaxed from parallel spins. With the full k-points, and relaxed only where that promised a gain, this state lies 0.8 meV per magnetic atom below parallel spins. Relaxing this order promised next to no gain, so its structure is the one to which the parallel start relaxed. The list leaves out further states, from +28 up. The atoms that count as magnetic here are all of the Cu and 1/3 of the V.", "It is a half-metal, with its gap in the spin of the positive moments."]}}